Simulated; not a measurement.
{"formula": "RhSbS3", "space_group": "Pnma", "property": "band gap under pressure", "method": {"name": "r²SCAN, from cells of slightly less and more volume with the shape and atoms relaxed, at 0 K", "program": "dft", "known_error": "In our tests of r²SCAN on nine mostly stiff crystals without moments, the gap's dE/d ln V was on average 1.0 eV from the measured one and its dE/dP 7 meV per GPa, though a soft crystal's error per GPa can be many times that."}, "notes": ["The slopes leave out spin–orbit coupling, which can change them."], "caution": "The crystal's structure or ground state is in some doubt; see the notes after the results.", "values": {"gap_slope_with_pressure_meV_per_GPa": -22.4, "gap_slope_with_log_volume_eV": 1.13, "least_direct_gap_slope_with_log_volume_eV": 1.42, "hydrostatic_bulk_modulus_GPa": 50.5}, "structure": {"cell": {"a": 8.754, "b": 3.666, "c": 12.498}, "sites": [["Rh", "4c", 0.1637, 0.25, 0.048], ["Sb", "4c", 0.0108, 0.25, 0.6697], ["S", "4c", 0.1745, 0.25, 0.4948], ["S", "4c", 0.2989, 0.25, 0.2109], ["S", "4c", 0.4952, 0.25, 0.6014]], "relaxed_in": "r²SCAN", "starting_structure": "a calculated one from the Alexandria database"}, "ground_state": {"method": "r²SCAN", "program": "dft", "energy_above_hull_meV_per_atom": 12, "band_gap_eV": 0.76, "band_gap_with_spin_orbit_eV": 0.75, "magnetic_order": "none"}, "notes_on_the_results": {"notes": ["With 2% less and more volume (steps of 0.02 in ln V), and the shape and atoms relaxed, the pressure changes by +1.09 and −0.93 GPa, which is a bulk modulus of 50.5 GPa. Each 1% of volume changes a by 0.53%, b by 0.10% and c by 0.37%.", "The r²SCAN gap changes by −24 meV when squeezed and by +22 meV when stretched, so dE/d ln V is 1.13 eV and dE/dP is −22.4 meV per GPa.", "The least direct gap changes by −31 meV when squeezed and by +26 meV when stretched, so its dE/d ln V is 1.42 eV and its dE/dP is −28.2 meV per GPa.", "The remaining notes are on the crystal's structure and ground state.", "Without spin–orbit coupling, a narrow gap in r²SCAN of a compound of Sb, Te, Hg or Tl can be too wide as well as too narrow."]}, "run_times": {"this_property": ["r²SCAN relaxation in a fixed cell, 6 runs (20 atoms, 96 k-points): from 11 s (1 step) to 29 s (7 steps) on 16 vCPUs (AMD EPYC), summing to 2.0 min.", "r²SCAN single point with band energies, 3 runs (20 atoms, 60 k-points, bands at 27 k-points): 10 to 11 s each on 16 vCPUs (AMD EPYC), summing to 31 s.", "Together these used 41 vCPU-minutes."]}}